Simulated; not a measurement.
{"formula": "KLiMg2Br6", "space_group": "C2/c", "property": "refractive index and optical absorption", "method": {"name": "r²SCAN+rVV10 by independent particles, moved to HSE06's gap, without excitons, local fields, phonons or spin–orbit coupling", "program": "dft", "known_error": "In our tests on 54 crystals with direct gaps over 1.2 eV, it missed the refractive index measured below the gap by 3% on average, while Abbe numbers were about a quarter too high, and absorption near the edge was often only half the measured."}, "notes": ["The onsets rest on HSE06's gap, which is too narrow in such halides, and leave out excitons, which lower a real edge and so take back part of that error. In our tests on five, that gap lay from 1.5 eV under the measured edge of absorption to 0.3 above it.", "The remaining notes are on the crystal's structure and ground state.", "The gap of a halide in r²SCAN+rVV10 is typically 25 to 35% too narrow, by our tests."], "structure": {"cell": {"a": 14.064, "b": 12.503, "c": 7.814, "beta": 111.47}, "sites": [["K", "4e", 0, 0.148, 0.25], ["Li", "4e", 0, 0.8122, 0.25], ["Mg", "8f", 0.1894, 0.4299, 0.2033], ["Br", "8f", 0.127, 0.2603, 0.0402], ["Br", "8f", 0.1207, 0.0622, 0.6628], ["Br", "8f", 0.1285, 0.4182, 0.4742]], "relaxed_in": "r²SCAN+rVV10", "starting_structure": "a calculated one from the Alexandria database"}, "values": {"refractive_index_at_long_wavelengths": 1.66, "electronic_permittivity": 2.77, "refractive_index_at_589_nm": 1.69, "refractive_index_at_589_nm_by_polarisation": {"along b": 1.69, "at 7° from a": 1.69, "nearly perpendicular to the ab plane": 1.7}, "birefringence_at_long_wavelengths": 0.01, "birefringence_at_589_nm": 0.01, "abbe_number": 37, "onset_of_direct_absorption_at_1_per_μm_eV": 5.38, "onset_above_band_gap_eV": 0.1, "onset_of_direct_absorption_at_10_per_μm_eV": 6.39, "direct_absorption_at_589_nm_per_μm": 0, "efficiency_of_an_ideal_solar_cell_0.5_μm_thick_by_direct_absorption_percent": 0.0}, "ground_state": {"method": "r²SCAN+rVV10", "program": "dft", "energy_above_hull_meV_per_atom": 94, "magnetic_order": "none"}, "notes_on_the_results": {"notes": ["Every transition is moved up by 0.61 eV, which makes the least direct gap 5.30 eV, as in HSE06. The band gap in HSE06 is 5.28 eV, and without phonons nothing is absorbed between the two.", "The transition across r²SCAN+rVV10's least direct gap, at Γ, is allowed: its Kane energy 2|p|²/m is 1.94 eV, as a mean over polarisations.", "Some polarisation reaches 1 per μm at 5.32 eV, and at 5.54 eV all of them do, a spread of 0.22 eV. The first polarisation lies at 22° from a and the last along b, 90° apart.", "Up to 12 eV, the mean ε₂, smoothed by 0.1 eV, has a peak of 4.8 at 8.8 eV."]}, "run_times": {"this_property": ["HSE06 single point with band energies (20 atoms, 12 k-points, bands at 3 k-points): 49 s on 16 vCPUs (Intel Xeon).", "r²SCAN+rVV10 single point with independent-particle optics (20 atoms, 32 k-points, 16-point k-mesh for the optics, 185 bands, k·p interpolation between the k-points): 49 s on 16 vCPUs (Intel Xeon).", "r²SCAN+rVV10 single point with independent-particle optics (20 atoms, 32 k-points, 1 k-point for the optics, 60 empty bands): 21 s on 16 vCPUs (Intel Xeon).", "Together these used 32 vCPU-minutes."]}}